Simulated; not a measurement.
{"formula": "RuC3O3Br2", "space_group": "C2/m", "property": "band gap", "method": {"name": "HSE06, without phonons or spin–orbit coupling, but for the values that name the coupling", "program": "dft", "known_error": ""}, "notes": ["If this gap lies between the filled and the empty d levels of Ru, excitations within that shell can absorb light far below it.", "HSE06's band edges were sought on its k-mesh, at points where the ground state's bands lie at or near their edges, and where its own levels pointed to a narrower gap. So a place that symmetry doesn't fix is usually taken from those bands, and is only rough.", "Coordinates of k are in the reciprocal axes of the conventional cell."], "structure": {"cell": {"a": 10.514, "b": 7.354, "c": 9.212, "beta": 107.31}, "sites": [["Ru", "4i", 0.0645, 0, 0.2154], ["C", "4i", 0.2438, 0, 0.209], ["C", "8j", 0.0963, 0.1873, 0.3606], ["O", "4i", 0.353, 0, 0.2139], ["O", "8j", 0.112, 0.3045, 0.4445], ["Br", "4g", 0, 0.2401, 0], ["Br", "4i", 0.1758, 0, 0.7708]], "relaxed_in": "r²SCAN+rVV10", "starting_structure": "a calculated one from the Materials Project"}, "values": {"band_gap_eV": 3.47, "gap_type": "indirect, but nearly direct", "valence_top_at": "Γ", "conduction_bottom_at": "near k = (0.04, 0.29, 0.44)", "least_direct_gap_eV": 3.5, "least_direct_gap_at": "near k = (0, 0.17, 0.5)", "band_gap_with_spin_orbit_eV": 3.4}, "ground_state": {"method": "r²SCAN+rVV10", "program": "dft", "energy_above_hull_meV_per_atom": 48, "band_gap_eV": 2.57, "magnetic_order": "none"}, "notes_on_the_results": {"notes": ["The gap with spin–orbit coupling is HSE06's, less the 0.07 eV that the coupling takes from the gap in r²SCAN on this structure."]}, "run_times": {"this_property": ["HSE06 single point with band energies (18 atoms, 30 k-points, bands at 6 k-points): 13 s on 16 vCPUs (AMD EPYC 9R45).", "r²SCAN single point (18 atoms, 30 k-points): 8 s on 4 vCPUs (AMD EPYC).", "r²SCAN single point (18 atoms, 128 k-points): 8 s on 16 vCPUs (AMD EPYC).", "r²SCAN single point with band energies, 2 runs (18 atoms, 30 k-points): 8 s (bands at 48 k-points) and 9 s (bands at 77 k-points) on 16 vCPUs (AMD EPYC).", "r²SCAN single point with band energies (18 atoms, 30 k-points, bands at 15 k-points): 10 s on 4 vCPUs (AMD EPYC).", "r²SCAN+SOC single point with band energies (18 atoms, 30 k-points, with a search for the band edges over many further k-points): 15 s on 16 vCPUs (AMD EPYC).", "Together these used 15 vCPU-minutes.", "Of these, the runs added for a study of the band edges with spin–orbit coupling (methods run: r²SCAN, r²SCAN+SOC) used 12 vCPU-minutes.", "A calculation may also rest on runs that weren't added for it."]}}